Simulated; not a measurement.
{"formula": "K2NaLiO2", "space_group": "Ibam", "property": "relaxed structure and formation energy", "method": {"name": "r²SCAN", "program": "dft", "known_error": "On oxides and halides in our tests, it missed measured formation enthalpies by 0.07 eV per atom and volumes by 1% on average. Its competing phases and elements may have used any of our builds. Put on one zero, their energies agreed within 0.13 meV per atom in nine of ten, but about one magnetic run in fifty ended in another state."}, "notes": ["A learned potential took the relaxation's first steps, and DFT finished it. No distortion of lower symmetry was looked for, except any that an order of spins or orbitals brings, so the crystal may be unstable against one.", "The hull is built from a list of measured and predicted phases of these elements, in the same method. Most of those were relaxed by a learned potential and then loosely by DFT, which in a few left the potential's cell as it was.", "The formation energy is relative to bcc K, bcc Na, bcc Li and O₂ molecules.", "Our list of phases has no other structure of this formula, so none was compared.", "The gap in r²SCAN is typically 20 to 30% too narrow, by our tests."], "structure": {"cell": {"a": 5.483, "b": 12.019, "c": 5.309}, "sites": [["K", "8j", 0.2264, 0.3233, 0], ["Na", "4a", 0, 0, 0.25], ["Li", "4b", 0.5, 0, 0.25], ["O", "8j", 0.2202, 0.5926, 0]], "relaxed_in": "r²SCAN", "before_relaxation": {"source": "a calculated one from the Alexandria database", "space_group": "Ibam", "cell": {"a": 5.604, "b": 12.269, "c": 5.398}, "sites": [["K", "8j", 0.2201, 0.3235, 0], ["Na", "4a", 0, 0, 0.25], ["Li", "4b", 0.5, 0, 0.25], ["O", "8j", 0.2193, 0.5926, 0]]}}, "values": {"formation_energy_eV_per_atom": -1.386, "energy_above_hull_meV_per_atom": 32, "cohesive_energy_eV_per_atom": 3.06, "band_gap_eV": 3.44, "gap_is_direct": false, "least_direct_gap_eV": 3.53, "density_g_per_cm3": 2.66, "volume_Å3_per_atom": 14.58, "magnetic_order": "none", "dimensions_of_bonding": 3, "is_polar": false, "nearest_neighbours_Å": {"Li–O": 2.11, "Na–O": 2.31, "K–O": 2.65}, "neighbours": {"K": "6 O (4 at 2.65 to 2.84 and 2 at 3.20 to 3.24 Å), 2 Li at 2.79 Å, 2 Na at 2.92 Å and 4 K (2 at 3.20 and 2 at 3.26 Å)", "Na": "4 O at 2.31 Å [NaO₄ tetrahedron, angles 97 to 122°]", "Li": "4 O at 2.11 Å [LiO₄ tetrahedron, angles 102 to 116°]", "O": "2 Li at 2.11 Å, 2 Na at 2.31 Å and 6 K (4 at 2.65 to 2.84 and 2 at 3.20 to 3.24 Å)"}, "shortest_distances_of_other_pairs_Å": {"Na–Na": 2.65, "Li–Li": 2.65, "Na–Li": 2.74}, "lowest_mixture_of_other_formulas": [{"formula": "K2O", "space_group": "Fm-3m", "share_of_atoms": 0.5, "formation_energy_eV_per_atom": -1.167, "structure_is_from": "the Materials Project"}, {"formula": "Li2O", "space_group": "Fm-3m", "share_of_atoms": 0.25, "formation_energy_eV_per_atom": -1.982, "structure_is_from": "the Materials Project"}, {"formula": "Na2O", "space_group": "Fm-3m", "share_of_atoms": 0.25, "formation_energy_eV_per_atom": -1.356, "structure_is_from": "the Materials Project"}], "energy_above_that_mixture_meV_per_atom": 32}, "notes_on_the_results": {"notes": ["Through its 4 O, Na shares edges with 2 Na and 2 Li, and corners with 4 Li. Through its 4 O, Li shares edges with 2 Na and 2 Li, and corners with 4 Na. That count leaves out K.", "No moments survive from a start with parallel spins.", "The band gap is indirect, from the zone-boundary point k = (0, 1, 0) to Γ. The least direct gap lies at Γ. Here k is in the reciprocal axes of the conventional cell."]}, "run_times": {"relaxation_and_ground_state": ["The learned potential PET-MAD, first guess at the structure, which DFT may not use (12 atoms): 14 s on 4 vCPUs (AMD EPYC).", "r²SCAN single point, 2 runs (12 atoms): 13 s (240 k-points) and 17 s (72 k-points, spin-polarised) on 4 vCPUs (Intel Xeon).", "r²SCAN relaxation (12 atoms, 72 k-points, 6 steps): 12 s on 4 vCPUs (Intel Xeon).", "r²SCAN single point with band energies, 2 runs (12 atoms, 72 k-points): 12 s (bands at 8 k-points) and 26 s (bands at 80 k-points) on 4 vCPUs (Intel Xeon).", "Together these used 6.3 vCPU-minutes."]}}